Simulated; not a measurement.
{"formula": "Rb2CaZn2O4", "space_group": "C2/m", "property": "effective masses", "method": {"name": "r²SCAN without spin–orbit coupling or phonons, as the bare bands' conductivity masses, averaged over each edge's carriers at 300 K", "program": "The DFT code and BoltzTraP2 26.3.1", "known_error": "We have no test on bands as narrow as its holes', whose masses depend strongly on the functional, and whose real carriers often hop as small polarons, while in our tests the electrons' masses of 12 semiconductors were 8% off HSE06's."}, "notes": ["A carrier's mass is the harmonic mean over directions.", "The distance to the next band is the least at one k-point, among the states within 0.1 eV of the edge.", "The remaining notes are on the crystal's structure and ground state.", "The gap in r²SCAN is typically 20 to 30% too narrow, by our tests."], "structure": {"cell": {"a": 13.419, "b": 3.479, "c": 6.605, "beta": 108.72}, "sites": [["Rb", "4i", 0.1261, 0, 0.5274], ["Ca", "2a", 0, 0, 0], ["Zn", "4i", 0.3293, 0, 0.0259], ["O", "4i", 0.2033, 0, 0.1392], ["O", "4i", 0.4705, 0, 0.2124]], "relaxed_in": "r²SCAN", "starting_structure": "a calculated one from the Alexandria database"}, "values": {"electron_mass_mₑ": 0.37, "electron_masses_by_direction_mₑ": {"at 3° from c": 0.43, "across that direction": 0.35}, "electron_density_of_states_mass_mₑ": 0.37, "effective_density_of_conduction_states_at_300_K_per_cm3": 5.6e+18, "conduction_bottom_at": "Γ", "distance_to_the_next_conduction_band_eV": 2.72, "hole_mass_mₑ": 3.3, "hole_masses_by_direction_mₑ": {"along b": 1.7, "at 2° from c": 3.7, "at 2° from the normal to the bc plane": 19}, "hole_density_of_states_mass_mₑ": 10, "effective_density_of_valence_states_at_300_K_per_cm3": 8.3e+20, "valence_top_at": "Γ", "distance_to_the_next_valence_band_eV": 0.0}, "ground_state": {"method": "r²SCAN", "program": "dft", "energy_above_hull_meV_per_atom": 33, "magnetic_order": "none"}, "run_times": {"this_property": ["r²SCAN single point with band energies (9 atoms, 80 k-points, bands at 121 k-points): 35 s on 4 vCPUs (Intel Xeon).", "r²SCAN single point with band energies, 4 runs (9 atoms, 80 k-points): from 6 s (bands at 263 k-points) to 12 s (bands at 320 k-points) on 16 vCPUs (Intel Xeon), summing to 33 s.", "BoltzTraP2, band interpolation and Boltzmann transport (9 atoms, 5 bands, 643 irreducible k-points): 11 s on 4 vCPUs (Intel Xeon).", "Together these used 12 vCPU-minutes."]}}